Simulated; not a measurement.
{"formula": "YAs", "space_group": "Fm-3m", "property": "surface energy and work function", "of": {"face": "(1 1 0)", "termination": "half a plane of YAs, with YAs at 2.06 Å beneath it as cut"}, "method": {"name": "r²SCAN on a slab", "program": "dft", "known_error": "In our r²SCAN tests, work functions were 0.2 eV too low on average and up to 0.7 (37 faces of 16 crystals), and five elements' mean surface energies within 21% of measurement; compounds' are untested."}, "notes": ["The surface stress is rough: in our test on one face of a metal, it went from 0.8 to 1.9 N/m with the mesh and the thickness.", "The cut leaves half of one plane on each side, and a face that ends in a whole plane can have very different values.", "The cut breaks 16.7 Y–As (2.91 Å) bonds per nm², for the two new faces together.", "The slab is bare and stoichiometric. A learned potential (PET-OMat) chose its cut and starting positions, from which r²SCAN relaxed it. A reconstruction may have been missed, and no other thickness was tried."], "structure": {"cell": {"a": 5.825}, "sites": [["Y", "4a", 0, 0, 0], ["As", "4b", 0.5, 0.5, 0.5]], "relaxed_in": "r²SCAN", "starting_structure": "a measured one from the Crystallography Open Database", "slab": {"atoms": 32, "thickness_A": 16.5, "surface_cell": {"a": 5.82, "b": 8.24, "gamma": 90.0}}}, "values": {"surface_energy_J_per_m2": 1.15, "work_function_eV": 4.02, "tensile_surface_stress_averaged_over_directions_N_per_m": 0.6, "outer_atoms_move_out_from_slab_middle_A": {"Y": -0.26, "As": -0.02}}, "ground_state": {"method": "r²SCAN", "program": "dft", "energy_above_hull_meV_per_atom": 0, "magnetic_order": "none"}, "notes_on_the_results": {"notes": ["The slab has a gap of 0.12 eV, at whose middle the Fermi level is taken.", "Another cut of this face gives 1.46 J/m²."]}, "run_times": {"this_property": ["The learned potential PET-OMat, first guess at the structure, which DFT may not use (2 atoms): 7 s on 4 vCPUs (Intel Xeon).", "The learned potential PET-OMat, screening and relaxations of candidate slabs, 3 runs (at most 112 atoms): from 16 s (1 face) to 30 s (7 faces) on 16 vCPUs, summing to 65 s.", "r²SCAN relaxation in a fixed cell (10 atoms, 81 k-points, cell with vacuum, 4 steps): 17 s on 4 vCPUs (Intel Xeon Platinum 8488C).", "r²SCAN relaxation in a fixed cell, 3 runs (cell with vacuum): from 22 s (16 atoms, 63 k-points, 4 steps) to 40 s (32 atoms, 35 k-points, 4 steps) on 16 vCPUs (AMD EPYC), summing to 92 s.", "r²SCAN single point, 5 runs: from 12 s (2 atoms, 4,508 k-points) to 53 s (4 atoms, 2,240 k-points) on 4 vCPUs (AMD EPYC), summing to 2.8 min.", "r²SCAN single point, 3 runs (cell with vacuum): from 22 s (16 atoms, 140 k-points) to 46 s (32 atoms, 70 k-points) on 16 vCPUs (AMD EPYC), summing to 1.7 min.", "r²SCAN single point with band energies (32 atoms, 70 k-points, bands at 22 k-points, cell with vacuum): 68 s on 16 vCPUs (AMD EPYC).", "Together these used 1.7 vCPU-hours.", "These runs were for 4 cuts of its faces together."]}}